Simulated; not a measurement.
{"material": "amorphous Ge₃₁Sb₁₈Te₃₄Se₁₇", "family": "selector and phase-change alloys", "design": {"base": "Te", "second": "Sb", "second_percent": 18, "third": "Se", "third_percent": 17, "fourth": "Ge", "fourth_percent": 31}, "nominal_atomic_percent": {"Ge": 31.0, "Sb": 18.0, "Se": 17.0, "Te": 34.0}, "method": "One cell of this glass, which learned potentials quenched from the melt and DFT then relaxed. One cell's values scatter about the glass's. The melts were cooled under a load, which was chosen to bring six trial glasses near their measured densities. So fast a quench leaves more disorder than a real glass has, and the composition may really crystallise or unmix. VASP then calculated the cells in r²SCAN+rVV10 at one k-point, without spin. A cell counts as relaxed if no force is over 0.15 eV/Å. A learned potential proposes how the ions follow a strain or a field, and directions in which it slides are pinned. That can leave one cell's modulus a fifth too high. The moduli are Voigt's averages, an upper bound. Neighbours are counted within 0.4 Å of the sum of their covalent radii but not across four-membered rings, and their means are over the atoms. The mean bond length averages each kind of bond's median. The formation energy is from the elements' crystals and molecules, whose runs had their own cutoff and k-meshes, with no correction. The electrons' responses are plain r²SCAN's. The spectrum is of independent electrons on a finer mesh, with the empty bands raised by HSE06's shift. Tauc's line is fitted where α is 100,000 to 400,000 per cm. The index is at 1550 nm, from that spectrum alone. The index leaves out the defects' absorption, below the Tauc gap or under 0.25 eV in r²SCAN. A nearly gapless cell's index can be a fifth from the others'.", "check_against_measurements": {"summary": "Against measurements on chalcogenide films and glasses, this method's mean error, and its root-mean-square error in a change, were: density 3% low and 4% (32 cases, and 1 with no value); Young's modulus 14% low and 20% (32 cases); index 7% high and 11% (18 cases); dielectric constant κ 4% high and 24% (8 cases, and 2 with no value); Tauc gap 22% low and 29% (27 cases). Over amorphous materials of all sorts, they were 1% high and 2% for 50 bond lengths, and 1% high and 13% for 53 coordination numbers. Between like materials the Tauc gap did no better than predicting no change. There were too few cases to judge dielectric constant κ. No formation energy or thermal conductivity was compared.", "properties": {"density": {"bar": "met", "least_change_taken_as_resolved": "10%"}, "Young's modulus": {"bar": "missed, with an error in a change of 20%, against a bar of 13% and 44% for predicting no change", "least_change_taken_as_resolved": "22%"}, "refractive index": {"bar": "missed, with an error in a change of 11%, against a bar of 3.5% and 22% for predicting no change", "least_change_taken_as_resolved": "13%"}, "mean bond length": {"bar": "missed, with an error in a change of 2.7% among films, against a bar of 2% and 22% for predicting no change", "least_change_taken_as_resolved": "4%"}, "mean coordination number": {"bar": "missed, with an error in a change of 13% (15% among films), against a bar of 10% and 69% for predicting no change", "least_change_taken_as_resolved": "17%"}}, "failed": {"Tauc gap, between like materials": "an error in a change of 29%, against a bar of 9% and 24% for predicting no change"}}, "atoms_in_the_cell": {"Ge": 31, "Sb": 18, "Se": 17, "Te": 34}, "density_g_per_cm3": 5.491, "youngs_modulus_gpa": 24.806, "mean_coordination": 2.92, "mean_bond_length_angstrom": 2.719, "formation_energy_ev_per_atom": -0.006, "refractive_index": 4.63, "tauc_gap_ev": 0.577, "bulk_modulus_gpa": 19.291, "shear_modulus_gpa": 9.647, "electronic_dielectric_constant": 18.278, "hse06_gap_between_levels_at_gamma_ev": 0.672, "failures": [], "structure_from_the_learned_potential": {"cubic_cell_side_angstrom": 14.348, "positions_angstrom": {"Ge": [[13.51, 5.873, 3.123], [3.911, 0.966, 3.709], [4.598, 11.118, 3.5], [4.348, 12.765, 12.232], [5.009, 4.247, 4.221], [1.28, 0.727, 14.23], [2.924, 4.225, 13.096], [3.005, 4.485, 1.314], [5.912, 10.607, 0.282], [7.944, 9.564, 12.417], [11.53, 5.187, 9.125], [9.889, 12.671, 3.963], [9.82, 3.33, 3.875], [13.075, 5.692, 13.571], [6.315, 8.077, 4.079], [12.221, 9.415, 4.796], [11.456, 8.845, 2.445], [10.392, 0.084, 12.146], [3.615, 8.363, 8.328], [8.173, 10.698, 3.708], [1.274, 2.595, 1.625], [7.545, 8.421, 0.245], [12.875, 13.016, 13.62], [10.136, 5.043, 5.652], [0.289, 0.901, 11.764], [1.455, 8.125, 12.653], [13.296, 1.103, 9.569], [8.837, 3.131, 10.733], [3.502, 10.523, 6.938], [11.363, 8.55, 7.884], [1.172, 5.432, 10.218]], "Sb": [[11.929, 12.589, 7.173], [14.012, 2.98, 6.203], [11.883, 1.579, 3.965], [4.505, 2.554, 11.691], [7.504, 5.471, 11.409], [7.402, 6.807, 7.655], [6.249, 3.093, 7.458], [10.412, 8.703, 11.76], [8.013, 1.583, 1.567], [8.354, 11.575, 9.109], [0.742, 9.487, 1.385], [0.385, 10.01, 8.382], [2.609, 12.911, 10.094], [1.359, 11.343, 5.48], [6.871, 13.252, 7.271], [6.442, 9.423, 8.596], [2.245, 4.374, 6.512], [5.311, 6.549, 0.406]], "Se": [[1.48, 1.396, 3.674], [9.027, 7.173, 5.58], [12.41, 10.147, 9.503], [9.485, 3.701, 1.511], [11.263, 6.494, 2.249], [9.796, 7.463, 9.578], [4.167, 12.686, 7.902], [5.53, 10.627, 5.637], [13.518, 3.438, 8.762], [9.332, 9.817, 1.672], [3.125, 6.36, 11.867], [6.339, 4.433, 13.478], [2.684, 12.464, 3.542], [2.605, 5.186, 4.072], [12.305, 1.033, 13.287], [4.742, 2.775, 2.118], [12.652, 9.706, 0.534]], "Te": [[0.058, 14.33, 7.408], [9.931, 0.025, 6.061], [14.23, 12.504, 11.449], [12.675, 5.672, 5.841], [13.101, 3.38, 1.851], [7.634, 2.031, 4.458], [1.074, 7.344, 7.706], [11.215, 3.962, 11.5], [2.377, 9.818, 10.419], [10.413, 12.088, 13.27], [2.49, 1.483, 9.983], [3.767, 1.93, 6.386], [0.464, 8.778, 4.221], [0.181, 13.064, 1.257], [4.116, 8.765, 2.548], [13.64, 7.138, 11.266], [6.488, 12.445, 2.263], [5.087, 4.679, 9.535], [9.443, 6.629, 13.467], [5.956, 8.464, 11.184], [5.032, 6.788, 6.088], [3.403, 10.945, 13.844], [9.665, 10.469, 6.86], [7.138, 12.114, 12.547], [10.45, 0.002, 1.953], [3.946, 0.448, 13.942], [8.247, 1.415, 12.76], [9.597, 3.677, 7.814], [6.741, 5.793, 2.692], [0.41, 3.743, 12.443], [10.754, 0.195, 9.536], [12.474, 12.067, 4.291], [6.751, 0.924, 9.193], [0.924, 6.664, 0.774]]}}, "structure_relaxed_by_dft": {"cubic_cell_side_angstrom": 14.521, "positions_angstrom": {"Ge": [[13.566, 5.889, 3.109], [3.899, 1.051, 3.705], [4.688, 11.177, 3.445], [4.594, 13.123, 12.379], [5.055, 4.341, 4.261], [1.219, 0.804, 14.37], [2.901, 4.347, 13.321], [2.904, 4.612, 1.409], [6.107, 10.669, 0.107], [7.986, 9.425, 12.606], [11.645, 5.308, 9.198], [9.982, 12.778, 4.152], [9.862, 3.351, 4.014], [12.498, 5.545, 13.41], [6.388, 8.178, 4.07], [12.556, 9.493, 4.955], [11.747, 8.995, 2.606], [10.576, 0.026, 12.294], [3.543, 8.537, 8.4], [8.354, 10.664, 3.758], [1.155, 2.692, 1.62], [7.56, 8.505, 0.437], [13.136, 13.081, 13.604], [10.24, 5.138, 5.754], [0.454, 1.043, 11.834], [1.214, 8.098, 12.886], [13.496, 1.283, 9.688], [8.95, 3.097, 10.905], [3.587, 10.712, 6.961], [11.54, 8.61, 8.089], [1.113, 5.384, 10.428]], "Sb": [[12.125, 12.767, 7.279], [14.162, 3.05, 6.204], [11.967, 1.62, 4.016], [4.554, 2.676, 11.924], [7.757, 5.472, 11.67], [7.469, 6.942, 7.73], [6.197, 3.081, 7.639], [10.528, 8.785, 11.963], [8.084, 1.483, 1.697], [8.431, 11.632, 9.15], [0.976, 9.534, 1.45], [0.34, 10.257, 8.579], [2.687, 13.019, 10.366], [1.509, 11.584, 5.422], [6.881, 13.369, 7.326], [6.475, 9.579, 8.612], [2.237, 4.452, 6.6], [5.408, 6.646, 0.32]], "Se": [[1.436, 1.348, 3.602], [9.06, 7.258, 5.632], [12.527, 10.241, 9.71], [9.443, 3.677, 1.657], [11.327, 6.664, 2.315], [9.881, 7.588, 9.742], [4.252, 12.851, 7.997], [5.595, 10.775, 5.608], [13.689, 3.583, 8.758], [9.86, 10.299, 1.851], [3.0, 6.477, 12.051], [6.49, 4.455, 13.692], [2.787, 12.57, 3.395], [2.628, 5.326, 4.182], [12.491, 0.944, 13.417], [4.696, 2.865, 2.143], [13.022, 9.905, 0.758]], "Te": [[14.52, 0.198, 7.46], [10.092, 0.014, 6.226], [14.44, 12.792, 11.288], [12.78, 5.82, 5.856], [13.094, 3.402, 1.872], [7.726, 1.921, 4.559], [0.945, 7.577, 7.893], [11.494, 3.784, 11.472], [2.394, 9.992, 10.519], [10.61, 12.148, 13.375], [2.574, 1.521, 10.154], [3.704, 2.004, 6.458], [0.667, 8.99, 4.335], [0.266, 13.193, 1.082], [4.159, 8.811, 2.562], [13.618, 7.072, 11.361], [6.685, 12.394, 2.235], [5.2, 4.712, 9.702], [9.784, 6.59, 13.611], [5.98, 8.626, 11.18], [5.089, 6.933, 6.143], [3.646, 11.166, 13.918], [9.928, 10.608, 6.969], [7.493, 12.053, 12.69], [10.556, 14.468, 2.074], [3.836, 0.56, 14.103], [8.394, 1.283, 12.924], [9.681, 3.786, 7.932], [6.76, 5.888, 2.684], [0.408, 3.732, 12.628], [10.984, 0.287, 9.69], [12.625, 12.189, 4.411], [6.739, 0.837, 9.309], [0.788, 6.776, 0.769]]}}, "run_times": ["melt and quench on a learned NEP in LAMMPS, and an anneal on PET-MAD-S 1.6, 6 runs (100 atoms): 738 to 1,165 s each on 4 vCPUs (AMD EPYC, Intel Xeon).", "r²SCAN+rVV10 relaxation in VASP, 6 runs (100 atoms): 452 to 1,591 s each on 16 vCPUs (AMD EPYC, Intel Xeon).", "r²SCAN response to a field in VASP, with no result, 3 runs: 104 to 147 s each on 16 vCPUs (AMD EPYC).", "r²SCAN+rVV10 elastic constants in VASP, 6 runs (100 atoms): 628 to 1,527 s each on 16 vCPUs (AMD EPYC, Intel Xeon).", "HSE06 levels in VASP, 4 runs (100 atoms): 165 to 203 s each on 16 vCPUs (AMD EPYC).", "r²SCAN optical spectrum in VASP, 4 runs (100 atoms): 662 to 815 s each on 16 vCPUs (AMD EPYC).", "r²SCAN response to a field in VASP (100 atoms): 2,242 s on 16 vCPUs (AMD EPYC).", "r²SCAN+rVV10 force constants in VASP (100 atoms): 575 s on 16 vCPUs (AMD EPYC)."]}